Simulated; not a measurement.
{"formula": "Ag8Zn2Ga", "space_group": "C2/m", "property": "plasma frequency and Fermi velocity", "method": {"name": "r²SCAN", "program": "The DFT code and BoltzTraP2 26.3.1", "known_error": "In our tests on 28 metals, its plasma frequencies missed the measured ones by 13% in the median and were mostly too high, most of all in the magnets Fe and FeSn, at 1.7 and 2.6 times the measured."}, "notes": ["BoltzTraP2 interpolated the bands from 7082 irreducible k-points. The sums over the Fermi surface are at 300 K, without spin–orbit coupling. The plasma frequency is Drude's, unscreened. All electrons are taken to have one mean free path λ, which isn't calculated. Correlations that make electrons heavier are left out."], "structure": {"cell": {"a": 14.319, "b": 4.133, "c": 6.453, "beta": 107.52}, "sites": [["Ag", "4i", 0.097, 0, 0.4556], ["Ag", "4i", 0.18, 0, 0.9212], ["Ag", "4i", 0.3563, 0, 0.8005], ["Ag", "4i", 0.4542, 0, 0.2704], ["Zn", "4i", 0.2778, 0, 0.3585], ["Ga", "2a", 0, 0, 0]], "relaxed_in": "r²SCAN", "starting_structure": "a calculated one from the Alexandria database"}, "values": {"plasma_frequency_eV": 7.42, "rms_fermi_velocity_1e5_m_per_s": 11.8, "resistivity_times_mean_free_path_1e-16_ohm_m2": 10.9, "lowest_plasma_frequency_eV": 6.97, "highest_plasma_frequency_eV": 7.87, "resistivity_times_mean_free_path_along_best_axis_1e-16_ohm_m2": 9.78, "resistivity_times_mean_free_path_along_worst_axis_1e-16_ohm_m2": 12.3}, "ground_state": {"method": "r²SCAN", "program": "dft", "energy_above_hull_meV_per_atom": 22, "magnetic_order": "none"}, "notes_on_the_results": {"notes": ["The plasma frequency is 7.87 eV at 10° from the normal to the bc plane, 7.41 along b and 6.97 at 10° from c, with a root mean square of 7.42. On their own k-mesh, these sums have 0.25 states per eV and atom at the Fermi level.", "The resistivity times λ is 9.78 × 10⁻¹⁶ Ω m² at 11° from the normal to the bc plane, 10.8 along b and 12.3 at 11° from c, with a harmonic mean of 10.9."]}, "run_times": {"this_property": ["r²SCAN single point with band energies, 21 runs (11 atoms, 240 k-points): from 12 s (bands at 121 k-points) to 42 s (bands at 787 k-points) on 16 vCPUs (AMD EPYC), summing to 9.0 min.", "BoltzTraP2, band interpolation and Boltzmann transport, 4 runs (11 atoms, 7 bands): from 12 s (121 irreducible k-points) to 39 s (2,577 irreducible k-points) on 4 vCPUs (AMD EPYC), summing to 79 s.", "BoltzTraP2, band interpolation and Boltzmann transport (11 atoms, 7 bands, 7,082 irreducible k-points): 6.4 min on 32 vCPUs (AMD EPYC).", "Together these used 5.9 vCPU-hours."]}}